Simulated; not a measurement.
{"formula": "RbNpSe2", "space_group": "R-3m", "property": "refractive index and optical absorption", "method": {"name": "r²SCAN+rVV10 by independent particles, moved to HSE06's gap, without excitons, local fields, phonons or spin–orbit coupling", "program": "dft", "known_error": "In our test on PbTe, whose gap spin–orbit coupling nearly closes, this method falsely made it a solar cell of 28% efficiency."}, "notes": ["Spin–orbit coupling, which is left out, splits a partly filled f shell, and may change the gap and this spectrum markedly.", "The onsets share the error of HSE06's gap. We have no test on such magnets, and in our tests on four magnetic dioxides of actinides HSE06 missed the measured gap by 0.3 eV on average.", "Coordinates of k are in the reciprocal axes of the conventional cell.", "The remaining notes are on the crystal's structure and ground state.", "A partly filled 5f shell has several states in r²SCAN, and a calculation can end in one that is up to 0.1 eV per atom above the lowest, with another gap and another ranking of the magnetic orders.", "The ground state's moments on neptunium are the spins alone, without the orbital moments that spin–orbit coupling brings. The real moments on neptunium, and their order, may be quite different, or they may vanish.", "r²SCAN puts the filled 5f levels of neptunium too high and the empty ones too low, so the real gap may be much wider than r²SCAN's.", "The ground state's two gaps alone don't show whether spin–orbit coupling has inverted the bands.", "With spin–orbit coupling a gap in r²SCAN+rVV10 is usually too narrow, unless the bands are inverted, so it needn't be nearer the real one than the gap without.", "r²SCAN+rVV10 can choose the wrong magnetic order, or give one to a crystal that really has none."], "caution": "Some of these results are doubtful; see the notes after them.", "values": {"refractive_index_at_long_wavelengths": 2.4, "electronic_permittivity": 5.8, "refractive_index_at_589_nm": 2.76, "refractive_index_at_589_nm_by_polarisation": {"across c": 2.97, "along c": 2.31}, "birefringence_at_long_wavelengths": 0.445, "birefringence_at_589_nm": 0.97, "abbe_number": null, "onset_of_direct_absorption_at_1_per_μm_eV": 1.67, "onset_above_band_gap_eV": 0.29, "onset_of_direct_absorption_at_10_per_μm_eV": 2.05, "direct_absorption_at_589_nm_per_μm": 11, "efficiency_of_an_ideal_solar_cell_0.5_μm_thick_by_direct_absorption_percent": 22.9}, "structure": {"cell": {"a": 4.328, "c": 23.714}, "sites": [["Rb", "3a", 0, 0, 0], ["Np", "3b", 0, 0, 0.5], ["Se", "6c", 0, 0, 0.234]], "relaxed_in": "r²SCAN+rVV10", "starting_structure": "a calculated one from the Alexandria database"}, "ground_state": {"method": "r²SCAN+rVV10", "program": "dft", "energy_above_hull_meV_per_atom": 0, "magnetic_order": "ferromagnetic", "kind_of_order_is_decided_in_this_method": false}, "notes_on_the_results": {"notes": ["Spin–orbit coupling takes much of r²SCAN+rVV10's gap, so this spectrum, which lacks it, may be far from the real one.", "Every transition is moved up by 0.89 eV, which makes the least direct gap 1.67 eV, as in HSE06. The band gap in HSE06 is 1.38 eV, and without phonons nothing is absorbed between the two.", "The transition across r²SCAN+rVV10's least direct gap, at the zone-boundary point k = (0, 0.5, 1), is allowed: its Kane energy 2|p|²/m is 1.09 eV, as a mean over polarisations (1.6 across c and 0.00 along c).", "Some polarisation reaches 1 per μm at 1.67 eV, and at 1.79 eV all of them do, a spread of 0.13 eV. By axis, it is first reached at 1.67 eV across c and 1.79 eV along c.", "Up to 9 eV, the mean ε₂, smoothed by 0.1 eV, has peaks of 3.8 at 2.2 eV, 2.5 at 2.9 eV, 5.3 at 5.2 eV and 7.0 at 8.1 eV.", "Light of 589 nm lies above the direct gap, so the index there is the real part of a complex one, which we haven't tested and which can change fast with the wavelength. The mean index doesn't rise from 656 nm to 486, where it is 2.79 and 2.29, so it has no Abbe number.", "The mean indices, the absorption, its onsets and the efficiency are from n and k averaged over the three principal polarisations, whose permittivities are the eigenvalues of the complex tensor. The electronic permittivity is the mean of those eigenvalues in the static limit, and so needn't be the mean index squared. At 589 nm the three polarisations have indices of 2.30, 2.69 and 3.27, and coefficients 4πk/λ of 2.4, 4.8 and 26 per μm. The calculated state has less symmetry than the space group, so the principal polarisations aren't those that the space group singles out, and this spectrum is that of one domain. A figure across c is from ε averaged over that plane. The onsets that are given for single polarisations are for linear ones, which needn't be these. Where the polarisations differ much, a real film or powder can be far from their mean, depending on its grains' size and orientation.", "Sunlight (AM1.5G) offers 33.6 mA/cm² above the band gap of 1.38 eV, of which a film 500 nm thick on a mirror, with no reflection at its front, absorbs 23.2 by direct transitions. With only the radiative loss of a perfect absorber with that gap, a film's efficiency would be 22.9%. That is as uncertain as the absorption near the edge.", "The shift exceeds the gap that it corrects, so the strength of the absorption near the edge is uncertain. Where that absorption is strong, the index is uncertain too, even at long wavelengths. In a magnet one shift for all transitions is crude, and those within an ion's own shell, which colour many such crystals, are missing. Its magnetic order, with its orbitals, has less symmetry than the given structure, and so adds to any difference between polarisations. Domains, or warmth, would average that part out. With Np, spin–orbit coupling could lower the edge by anything from almost nothing to about 1.2 eV, and no value from this spectrum is corrected for that. If p, d or f levels of Np form a band edge, spin–orbit coupling mixes them, which can shrink the spread between polarisations. r²SCAN+rVV10 misplaces the f levels of Np, so the transitions from or to them are unreliable.", "The order of its orbitals, or a slight distortion, splits polarisations that the given structure makes alike, so the spread of the onsets is unsure, and the birefringence may owe something to that order.", "The remaining notes are on the crystal's structure and ground state.", "The magnetic order is undecided, since the lowest states are too close to rank with confidence.", "A distortion to a lower symmetry strains the crystal by up to 0.2%, which is averaged out in the structure that is given."]}, "run_times": {"this_property": ["HSE06 single point with band energies, 2 runs (4 atoms, 64 k-points, bands at 6 k-points, spin-polarised): 77 s to 2.4 min each on 16 vCPUs (AMD EPYC).", "PBEsol+U single point, 3 runs (4 atoms, 24 k-points, spin-polarised): 7 to 48 s each on 4 vCPUs (Intel Xeon), summing to 72 s.", "PBEsol+U search for the lowest filling of the orbitals (4 atoms, 24 k-points, spin-polarised, light settings): 2.0 min on 4 vCPUs (Intel Xeon).", "r²SCAN+rVV10 single point with independent-particle optics, 2 runs (4 atoms, 300 k-points, spin-polarised): 3.1 min (1 k-point for the optics, 20 empty bands) and 11 min (35 empty bands, k·p interpolation between the k-points) on 4 vCPUs (Intel Xeon).", "Together these used 2.2 vCPU-hours."]}}